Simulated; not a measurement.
{"material": "PtGe₂ on CdSe(0001)", "family": "semiconductors under one contact", "design": {"semiconductor": "CdSe", "face": "(0001)", "contact": "PtGe2"}, "name": "PtGe₂ on CdSe(0001)", "semiconductor": "CdSe", "semiconductor_face": "(0001)", "contact": "PtGe2", "contact_structure": "CaCl₂ type", "contact_space_group": "Pnnm", "spin": "none, so any magnetic order is left out", "terminating_element": null, "segregated_element": null, "method": "Periodic cells of alternating semiconductor and contact, each with two interfaces and its own orientation of the contact, which takes the strain. The learned potential PET-MAD chose each cell's endings and arrangement. Our DFT code then relaxed all but the semiconductor's middle in r²SCAN (PAW, 480 eV). A barrier joins r²SCAN's Fermi level to the bulk's HSE06 band edges through the electrostatic potential in that middle, with spin–orbit coupling in the valence edge. It is the named face's, and the interface energy is the mean of that face's and the opposite one's. The interface energy is against the bulk semiconductor and the strained contact, whose strain energy is the learned potential's, at the chemical potentials given, which are in the middle of any range that is left free, and against the pure element for any added atoms. That with no reservoir has each cell at the potentials that favour it least, of those that the two crystals allow. A relaxation has settled once its forces are under 0.12 eV/Å and the next step promises under 0.03 eV, or once they are under 0.35 eV/Å and two steps have gained under 0.03 eV.", "check_against_measurements": {"summary": "The calculated electron barriers were compared with 84 published values, for cleanly laid metals and a few silicides on 16 semiconductors, and their difference between two semiconductors under one contact was 0.42 eV off (root mean square), or 0.38 eV without two partly finished cases. Diamond, SiC, GaN and ZnO were then set aside, as their barriers had been 0.6 to 1.2 eV off in separate checks of changing the contact, and on the other eleven it was 0.30 eV off, against 0.58 eV for predicting none, with barriers that were 0.16 eV too low on average, and nearly 0.4 eV on ZnS, ZnTe and CdTe. The difference between two contacts on one III–V crystal was worse than predicting none, and so was that between two nitrides or other such compounds on Si or Ge. On Ge, counting a later comparison, six of the seven contacts that were calculated under 0.35 eV measure 0.49 to 0.60. The ordered alloys, InAs, GaSb, AlSb, AlP, BP, BAs, BeTe, CdSe, the polar faces of CdS, compound contacts on any of these but Si and Ge, hole barriers, interface energies and the effect of changing the face are unchecked.", "properties": {"electron barrier": {"bar": "missed, with an error in a change of 0.42 eV, against a bar of 0.40 and 1.50 for predicting no change, once two partly finished cases are counted", "least_change_taken_as_resolved": "0.45 eV"}}, "failed": {"a barrier's change between two contacts on one III–V crystal": "an error in a change of 0.22 eV, against a bar of 0.40 and 0.17 for predicting no change", "a barrier's change between two nitrides or other such compounds on Si or Ge": "an error in a change of 0.36 eV, against a bar of 0.40 and 0.26 for predicting no change"}}, "notes": ["on this polar face the barrier is rough, as the potential's slope in the semiconductor's middle is followed in a straight line to the face", "every interface is clean and at 0 K; the search lets the outer 3 to 4 Å of each crystal mix, which for a reactive metal can take up most or all of the contact, as that may be only 11 Å thick", "the search is short and can miss the lowest arrangement, and the barriers have no image lowering or band bending", "the k-mesh is shifted to leave out the zone's centre, so states at a band's very edge aren't sampled; a negative barrier means that the Fermi level lies in the band, and its size is rough", "VASP supplied the band edges' small steps from the k-mesh to the true extrema, and the spin–orbit shift", "the search could add or remove outer atoms, so the element that meets the contact needn't be the one that usually ends this face"], "caution": "Some of these results are doubtful; see the notes after them.", "electron_barrier_eV": 0.41, "hole_barrier_eV": 1.0, "hse06_band_gap_eV": 1.41, "interface_energy_J_per_m2": 0.89, "interface_energy_with_no_reservoir_J_per_m2": 1.48, "values_are": "means over the cells", "cells_without_a_result": 0, "barrier_standard_error_eV": 0.26, "barrier_standard_error_is": "from these cells' scatter", "chemical_potentials_against_the_elements_eV": {"Cd": -0.76, "Se": -0.76, "Pt": -0.49, "Ge": -0.24}, "cells": [{"contact_face": "(100)", "contact_strains_percent": [6.3, 0.0], "area_angstrom2": 98.1, "formula": "Cd42Ge40Pt26Se48", "electron_barrier_eV": 0.67, "hole_barrier_eV": 0.74, "interface_energy_J_per_m2": 0.82, "rough_electron_barrier_at_the_opposite_face_eV": -0.11, "depth_of_the_deepest_atom_whose_bonding_differs_from_the_bulks_angstrom": 3.9, "k_mesh": [4, 2, 1], "largest_force_eV_per_angstrom": 0.084, "relaxation_settled": true, "thickest_mixed_layer_angstrom": 0.0, "contact_atoms": 66, "contact_atoms_over_3.6_angstrom_from_the_semiconductors": 44, "structure_from_the_learned_potential": {"lattice_angstrom": [[-8.692, 0.0, 0.0], [2.173, -11.292, 0.0], [-2.634, 3.729, 38.758]], "species": ["Pt", "Pt", "Pt", "Pt", "Pt", "Ge", "Ge", "Ge", "Ge", "Ge", "Ge", "Ge", "Ge", "Ge", "Ge", "Pt", "Pt", "Pt", "Pt", "Pt", "Pt", "Se", "Se", "Se", "Se", "Se", "Se", "Cd", "Cd", "Cd", "Cd", "Cd", "Cd", "Se", "Se", "Se", "Se", "Se", "Se", "Cd", "Cd", "Cd", "Cd", "Cd", "Cd", "Se", "Se", "Se", "Se", "Se", "Se", "Cd", "Cd", "Cd", "Cd", "Cd", "Cd", "Se", "Se", "Se", "Se", "Se", "Se", "Cd", "Cd", "Cd", "Cd", "Cd", "Cd", "Se", "Se", "Se", "Se", "Se", "Se", "Cd", "Cd", "Cd", "Cd", "Cd", "Cd", "Se", "Se", "Se", "Se", "Se", "Se", "Cd", "Cd", "Cd", "Cd", "Cd", "Cd", "Se", "Se", "Se", "Se", "Se", "Se", "Cd", "Cd", "Cd", "Cd", "Cd", "Cd", "Se", "Se", "Se", "Se", "Se", "Se", "Pt", "Pt", "Pt", "Pt", "Pt", "Ge", "Ge", "Ge", "Ge", "Ge", "Ge", "Ge", "Ge", "Ge", "Ge", "Pt", "Pt", "Pt", "Pt", "Pt", "Ge", "Ge", "Ge", "Ge", "Ge", "Ge", "Ge", "Ge", "Ge", "Ge", "Pt", "Pt", "Pt", "Pt", "Pt", "Ge", "Ge", "Ge", "Ge", "Ge", "Ge", "Ge", "Ge", "Ge", "Ge"], "cartesian_positions_angstrom": [[-6.511, -8.834, -17.686], [-4.485, -1.877, -17.726], [0.09, -6.575, -17.673], [-4.439, -11.106, -17.579], [-1.935, -4.489, -17.469], [-2.815, -9.396, -16.735], [-4.819, -7.162, -16.73], [-2.848, -0.203, -16.759], [-6.9, -4.956, -16.801], [-0.572, -2.621, -16.471], [-6.237, -1.686, -15.99], [-3.894, -3.754, -16.268], [-6.204, -10.678, -15.894], [0.414, -8.273, -15.855], [-1.573, -6.188, -15.684], [-1.185, -9.857, -15.001], [-3.281, -7.767, -14.938], [-1.356, -0.838, -14.988], [-7.491, -3.443, -14.997], [-5.178, -5.406, -15.076], [-6.052, -8.442, -14.919], [-0.103, -5.014, -13.328], [-6.557, -1.203, -13.068], [-2.043, -8.784, -12.752], [-2.273, -1.314, -12.721], [-4.442, -5.016, -12.692], [-6.378, -8.756, -12.527], [-2.125, -3.857, -12.027], [0.131, -7.372, -11.985], [-4.478, -0.052, -11.882], [-0.019, -0.084, -11.968], [-6.654, -3.675, -12.022], [-4.215, -7.462, -11.774], [0.028, -7.48, -9.325], [-2.175, -3.784, -9.357], [-4.361, -0.015, -9.254], [-6.568, -3.747, -9.368], [-0.01, -0.0, -9.303], [-4.294, -7.516, -9.159], [-6.515, -8.781, -8.411], [-0.016, -4.993, -8.389], [-2.098, -8.788, -8.398], [-4.373, -4.963, -8.414], [-6.553, -1.261, -8.396], [-2.162, -1.284, -8.418], [-6.519, -8.782, -5.757], [0.0, -5.018, -5.757], [-2.173, -8.782, -5.757], [-4.346, -5.018, -5.757], [-6.519, -1.255, -5.757], [-2.173, -1.255, -5.757], [-4.346, -7.528, -4.877], [-6.519, -3.764, -4.877], [0.0, -7.528, -4.877], [-2.173, -3.764, -4.877], [-4.346, 0.0, -4.877], [0.0, 0.0, -4.877], [-4.346, -7.528, -2.212], [-6.519, -3.764, -2.212], [0.0, -7.528, -2.212], [-2.173, -3.764, -2.212], [-4.346, 0.0, -2.212], [0.0, 0.0, -2.212], [-6.519, -8.782, -1.332], [0.0, -5.018, -1.332], [-2.173, -8.782, -1.332], [-4.346, -5.018, -1.332], [-6.519, -1.255, -1.332], [-2.173, -1.255, -1.332], [-6.519, -8.782, 1.332], [0.0, -5.018, 1.332], [-2.173, -8.782, 1.332], [-4.346, -5.018, 1.332], [-6.519, -1.255, 1.332], [-2.173, -1.255, 1.332], [-4.346, -7.528, 2.212], [-6.519, -3.764, 2.212], [0.0, -7.528, 2.212], [-2.173, -3.764, 2.212], [-4.346, 0.0, 2.212], [0.0, 0.0, 2.212], [-4.346, -7.528, 4.877], [-6.519, -3.764, 4.877], [0.0, -7.528, 4.877], [-2.173, -3.764, 4.877], [-4.346, 0.0, 4.877], [0.0, 0.0, 4.877], [-6.519, -8.782, 5.757], [0.0, -5.018, 5.757], [-2.173, -8.782, 5.757], [-4.346, -5.018, 5.757], [-6.519, -1.255, 5.757], [-2.173, -1.255, 5.757], [-6.58, -8.738, 8.455], [0.061, -5.158, 8.355], [-2.346, -8.834, 8.404], [-4.214, -5.099, 8.462], [-6.388, -1.172, 8.367], [-2.231, -1.293, 8.485], [2.18, -11.314, 8.874], [-6.392, -3.762, 8.907], [-1.981, -3.795, 9.358], [-4.41, -7.604, 9.517], [-0.173, -7.662, 9.396], [-2.187, -11.263, 9.753], [-0.622, -9.707, 11.339], [-7.551, -3.464, 11.252], [-6.516, 0.131, 11.815], [-3.89, -2.569, 11.871], [-0.66, -6.236, 11.949], [-4.423, -7.348, 12.194], [-2.274, -4.383, 12.074], [-7.958, -1.611, 12.88], [-1.968, -8.167, 12.953], [-5.739, -3.989, 12.913], [0.903, -10.569, 13.133], [-5.995, -8.759, 13.715], [-2.942, -1.058, 13.744], [-3.218, -10.143, 13.717], [-0.924, -3.221, 13.727], [-7.506, -5.545, 13.684], [-0.198, -8.858, 14.504], [-6.304, -2.297, 14.575], [-4.03, -4.606, 14.542], [-2.411, -6.525, 14.726], [-8.504, -0.204, 14.813], [-7.191, -7.255, 15.405], [-4.72, -0.597, 15.457], [-0.496, -4.996, 15.535], [-4.711, -9.821, 15.694], [-2.562, -2.808, 15.628], [-3.282, -7.963, 16.582], [-5.394, -5.744, 16.394], [-1.105, -10.112, 16.479], [-7.475, -3.453, 16.472], [-0.952, -1.19, 16.759], [-6.54, -8.986, 17.203], [-0.038, -6.786, 17.327], [-6.275, -0.133, 17.485], [-2.136, -4.54, 17.406], [-4.262, -2.289, 17.363], [-3.804, -6.177, 18.321], [-5.836, -4.039, 18.274], [-1.591, -8.466, 18.387], [-7.838, -1.864, 18.396], [0.519, -10.596, 18.286], [-5.478, -7.833, 19.181], [-7.497, -5.7, 19.242], [-3.093, -10.226, 19.48], [-0.904, -3.427, 19.261], [-3.104, -1.12, 19.28], [-8.594, -0.004, 19.963], [-0.004, -9.082, 20.234], [-6.2, -2.366, 20.172], [-2.106, -6.722, 20.112], [-4.22, -4.502, 20.174]]}, "structure_relaxed_in_r2scan": {"lattice_angstrom": [[-8.692, 0.0, 0.0], [2.173, -11.292, 0.0], [-2.59, 3.747, 38.791]], "species": ["Pt", "Pt", "Pt", "Pt", "Pt", "Ge", "Ge", "Ge", "Ge", "Ge", "Ge", "Ge", "Ge", "Ge", "Ge", "Pt", "Pt", "Pt", "Pt", "Pt", "Pt", "Se", "Se", "Se", "Se", "Se", "Se", "Cd", "Cd", "Cd", "Cd", "Cd", "Cd", "Se", "Se", "Se", "Se", "Se", "Se", "Cd", "Cd", "Cd", "Cd", "Cd", "Cd", "Se", "Se", "Se", "Se", "Se", "Se", "Cd", "Cd", "Cd", "Cd", "Cd", "Cd", "Se", "Se", "Se", "Se", "Se", "Se", "Cd", "Cd", "Cd", "Cd", "Cd", "Cd", "Se", "Se", "Se", "Se", "Se", "Se", "Cd", "Cd", "Cd", "Cd", "Cd", "Cd", "Se", "Se", "Se", "Se", "Se", "Se", "Cd", "Cd", "Cd", "Cd", "Cd", "Cd", "Se", "Se", "Se", "Se", "Se", "Se", "Cd", "Cd", "Cd", "Cd", "Cd", "Cd", "Se", "Se", "Se", "Se", "Se", "Se", "Pt", "Pt", "Pt", "Pt", "Pt", "Ge", "Ge", "Ge", "Ge", "Ge", "Ge", "Ge", "Ge", "Ge", "Ge", "Pt", "Pt", "Pt", "Pt", "Pt", "Ge", "Ge", "Ge", "Ge", "Ge", "Ge", "Ge", "Ge", "Ge", "Ge", "Pt", "Pt", "Pt", "Pt", "Pt", "Ge", "Ge", "Ge", "Ge", "Ge", "Ge", "Ge", "Ge", "Ge", "Ge"], "cartesian_positions_angstrom": [[-6.523, -8.869, -17.691], [-4.512, -1.892, -17.714], [0.023, -6.566, -17.685], [-4.447, -11.129, -17.6], [-2.013, -4.479, -17.5], [-2.837, -9.404, -16.728], [-4.858, -7.17, -16.718], [-2.842, -0.227, -16.81], [-6.939, -4.952, -16.841], [-0.601, -2.618, -16.558], [-6.234, -1.672, -15.906], [-3.915, -3.75, -16.201], [-6.204, -10.705, -15.885], [0.389, -8.295, -15.899], [-1.661, -6.198, -15.738], [-1.191, -9.92, -15.037], [-3.323, -7.799, -14.945], [-1.375, -0.887, -15.02], [-7.577, -3.456, -15.037], [-5.263, -5.409, -15.085], [-6.087, -8.454, -14.928], [-0.073, -4.987, -13.241], [-6.474, -1.172, -13.048], [-2.01, -8.759, -12.788], [-2.2, -1.293, -12.7], [-4.428, -4.998, -12.719], [-6.397, -8.762, -12.524], [-2.124, -3.846, -12.011], [0.128, -7.351, -11.967], [-4.408, -0.005, -11.894], [0.044, -0.08, -11.95], [-6.646, -3.665, -12.04], [-4.215, -7.471, -11.823], [0.034, -7.478, -9.307], [-2.178, -3.78, -9.339], [-4.346, -0.002, -9.257], [-6.558, -3.742, -9.366], [0.003, 0.001, -9.279], [-4.289, -7.509, -9.191], [-6.501, -8.772, -8.418], [-0.01, -4.985, -8.393], [-2.102, -8.776, -8.402], [-4.376, -4.966, -8.419], [-6.534, -1.259, -8.401], [-2.16, -1.279, -8.42], [-6.519, -8.782, -5.757], [0.0, -5.018, -5.757], [-2.173, -8.782, -5.757], [-4.346, -5.018, -5.757], [-6.519, -1.255, -5.757], [-2.173, -1.255, -5.757], [-4.346, -7.528, -4.877], [-6.519, -3.764, -4.877], [0.0, -7.528, -4.877], [-2.173, -3.764, -4.877], [-4.346, 0.0, -4.877], [0.0, 0.0, -4.877], [-4.346, -7.528, -2.212], [-6.519, -3.764, -2.212], [0.0, -7.528, -2.212], [-2.173, -3.764, -2.212], [-4.346, 0.0, -2.212], [0.0, 0.0, -2.212], [-6.519, -8.782, -1.332], [0.0, -5.018, -1.332], [-2.173, -8.782, -1.332], [-4.346, -5.018, -1.332], [-6.519, -1.255, -1.332], [-2.173, -1.255, -1.332], [-6.519, -8.782, 1.332], [0.0, -5.018, 1.332], [-2.173, -8.782, 1.332], [-4.346, -5.018, 1.332], [-6.519, -1.255, 1.332], [-2.173, -1.255, 1.332], [-4.346, -7.528, 2.212], [-6.519, -3.764, 2.212], [0.0, -7.528, 2.212], [-2.173, -3.764, 2.212], [-4.346, 0.0, 2.212], [0.0, 0.0, 2.212], [-4.346, -7.528, 4.877], [-6.519, -3.764, 4.877], [0.0, -7.528, 4.877], [-2.173, -3.764, 4.877], [-4.346, 0.0, 4.877], [0.0, 0.0, 4.877], [-6.519, -8.782, 5.757], [0.0, -5.018, 5.757], [-2.173, -8.782, 5.757], [-4.346, -5.018, 5.757], [-6.519, -1.255, 5.757], [-2.173, -1.255, 5.757], [-6.599, -8.739, 8.443], [0.068, -5.157, 8.344], [-2.351, -8.823, 8.377], [-4.186, -5.086, 8.446], [-6.394, -1.178, 8.36], [-2.206, -1.29, 8.473], [2.196, -11.305, 8.917], [-6.367, -3.767, 8.92], [-1.96, -3.787, 9.387], [-4.424, -7.598, 9.477], [-0.188, -7.651, 9.415], [-2.194, -11.267, 9.698], [-0.67, -9.734, 11.29], [-7.553, -3.51, 11.245], [-6.489, 0.091, 11.822], [-3.895, -2.583, 11.866], [-0.667, -6.269, 11.95], [-4.403, -7.39, 12.134], [-2.271, -4.388, 12.085], [-7.939, -1.663, 12.902], [-1.938, -8.19, 12.986], [-5.752, -4.004, 12.944], [0.854, -10.586, 13.094], [-6.036, -8.77, 13.639], [-2.947, -1.094, 13.732], [-3.231, -10.148, 13.727], [-0.924, -3.236, 13.743], [-7.518, -5.551, 13.721], [-0.164, -8.872, 14.51], [-6.302, -2.298, 14.588], [-4.046, -4.656, 14.556], [-2.409, -6.571, 14.74], [-8.532, -0.176, 14.769], [-7.147, -7.286, 15.437], [-4.701, -0.616, 15.46], [-0.526, -4.998, 15.568], [-4.759, -9.774, 15.693], [-2.578, -2.822, 15.663], [-3.302, -7.953, 16.614], [-5.374, -5.741, 16.421], [-1.086, -10.146, 16.485], [-7.491, -3.456, 16.505], [-0.958, -1.155, 16.752], [-6.552, -9.01, 17.235], [-0.005, -6.775, 17.327], [-6.3, -0.095, 17.456], [-2.112, -4.521, 17.439], [-4.265, -2.281, 17.376], [-3.807, -6.164, 18.359], [-5.84, -4.026, 18.309], [-1.574, -8.455, 18.388], [-7.843, -1.839, 18.394], [0.502, -10.597, 18.322], [-5.484, -7.849, 19.197], [-7.5, -5.705, 19.258], [-3.117, -10.198, 19.478], [-0.903, -3.409, 19.303], [-3.124, -1.105, 19.291], [-8.569, 0.034, 19.963], [0.036, -9.048, 20.217], [-6.249, -2.352, 20.202], [-2.078, -6.702, 20.11], [-4.224, -4.503, 20.198]]}}, {"contact_face": "(010)", "contact_strains_percent": [1.0, -5.3], "area_angstrom2": 98.1, "formula": "Cd42Ge47Pt30Se47", "electron_barrier_eV": 0.15, "hole_barrier_eV": 1.26, "interface_energy_J_per_m2": 0.97, "rough_electron_barrier_at_the_opposite_face_eV": -0.07, "depth_of_the_deepest_atom_whose_bonding_differs_from_the_bulks_angstrom": 4.0, "k_mesh": [4, 2, 1], "largest_force_eV_per_angstrom": 0.077, "relaxation_settled": true, "thickest_mixed_layer_angstrom": 0.0, "contact_atoms": 77, "contact_atoms_over_3.6_angstrom_from_the_semiconductors": 56, "structure_from_the_learned_potential": {"lattice_angstrom": [[-8.692, 0.0, 0.0], [2.173, -11.292, 0.0], [-0.005, -4.81, 40.35]], "species": ["Pt", "Pt", "Pt", "Pt", "Pt", "Pt", "Ge", "Ge", "Ge", "Ge", "Ge", "Pt", "Ge", "Ge", "Ge", "Ge", "Ge", "Ge", "Pt", "Pt", "Pt", "Pt", "Pt", "Se", "Se", "Se", "Se", "Se", "Se", "Cd", "Cd", "Cd", "Cd", "Cd", "Cd", "Se", "Se", "Se", "Se", "Se", "Se", "Cd", "Cd", "Cd", "Cd", "Cd", "Cd", "Se", "Se", "Se", "Se", "Se", "Se", "Cd", "Cd", "Cd", "Cd", "Cd", "Cd", "Se", "Se", "Se", "Se", "Se", "Se", "Cd", "Cd", "Cd", "Cd", "Cd", "Cd", "Se", "Se", "Se", "Se", "Se", "Se", "Cd", "Cd", "Cd", "Cd", "Cd", "Cd", "Se", "Se", "Se", "Se", "Se", "Se", "Cd", "Cd", "Cd", "Cd", "Cd", "Cd", "Se", "Se", "Se", "Se", "Se", "Se", "Cd", "Cd", "Cd", "Cd", "Cd", "Cd", "Se", "Se", "Se", "Se", "Se", "Pt", "Pt", "Pt", "Pt", "Pt", "Pt", "Ge", "Ge", "Ge", "Ge", "Ge", "Ge", "Ge", "Ge", "Ge", "Ge", "Ge", "Ge", "Pt", "Pt", "Pt", "Pt", "Pt", "Pt", "Ge", "Ge", "Ge", "Ge", "Ge", "Ge", "Ge", "Ge", "Ge", "Ge", "Ge", "Ge", "Pt", "Pt", "Pt", "Pt", "Pt", "Pt", "Ge", "Ge", "Ge", "Ge", "Ge", "Ge", "Ge", "Ge", "Ge", "Ge", "Ge", "Ge"], "cartesian_positions_angstrom": [[-5.878, -1.388, -18.248], [-3.298, -6.888, -18.235], [-0.139, -1.437, -18.145], [-6.181, -7.032, -18.22], [-0.396, -6.904, -18.136], [-3.034, -1.115, -17.967], [-4.855, -4.983, -17.388], [-1.94, -4.932, -17.3], [-7.47, -5.013, -17.295], [0.987, -10.66, -17.192], [-2.368, -10.482, -17.129], [-4.906, -10.668, -16.82], [-5.617, -8.388, -16.139], [-4.1, -2.378, -15.806], [-0.278, -2.487, -15.806], [-0.267, -7.71, -15.736], [-3.397, -7.4, -15.694], [-6.635, -1.438, -15.46], [-0.347, -5.035, -15.449], [-2.264, -0.818, -15.296], [-3.511, -4.835, -15.397], [1.237, -9.503, -15.078], [-1.947, -9.292, -15.044], [-4.297, -4.997, -12.973], [-6.459, -1.194, -12.898], [-2.119, -1.183, -12.863], [0.013, -5.035, -12.934], [-6.62, -8.783, -12.761], [-2.15, -8.778, -12.593], [-6.489, -3.742, -12.091], [-2.141, -3.748, -12.036], [-4.397, -7.488, -12.03], [-8.631, 0.021, -11.906], [-4.288, -0.02, -11.862], [0.008, -7.45, -11.797], [-6.509, -3.775, -9.4], [-2.174, -3.757, -9.359], [-4.377, -7.503, -9.342], [-8.676, -0.014, -9.262], [-4.347, -0.015, -9.227], [-0.012, -7.496, -9.174], [-6.508, -8.781, -8.409], [0.006, -4.954, -8.409], [-2.224, -8.766, -8.417], [-4.345, -5.004, -8.42], [-6.516, -1.307, -8.406], [-2.16, -1.277, -8.403], [-6.519, -8.782, -5.757], [0.0, -5.018, -5.757], [-2.173, -8.782, -5.757], [-4.346, -5.018, -5.757], [-6.519, -1.255, -5.757], [-2.173, -1.255, -5.757], [-4.346, -7.528, -4.877], [-6.519, -3.764, -4.877], [0.0, -7.528, -4.877], [-2.173, -3.764, -4.877], [-4.346, 0.0, -4.877], [0.0, 0.0, -4.877], [-4.346, -7.528, -2.212], [-6.519, -3.764, -2.212], [0.0, -7.528, -2.212], [-2.173, -3.764, -2.212], [-4.346, 0.0, -2.212], [0.0, 0.0, -2.212], [-6.519, -8.782, -1.332], [0.0, -5.018, -1.332], [-2.173, -8.782, -1.332], [-4.346, -5.018, -1.332], [-6.519, -1.255, -1.332], [-2.173, -1.255, -1.332], [-6.519, -8.782, 1.332], [0.0, -5.018, 1.332], [-2.173, -8.782, 1.332], [-4.346, -5.018, 1.332], [-6.519, -1.255, 1.332], [-2.173, -1.255, 1.332], [-4.346, -7.528, 2.212], [-6.519, -3.764, 2.212], [0.0, -7.528, 2.212], [-2.173, -3.764, 2.212], [-4.346, 0.0, 2.212], [0.0, 0.0, 2.212], [-4.346, -7.528, 4.877], [-6.519, -3.764, 4.877], [0.0, -7.528, 4.877], [-2.173, -3.764, 4.877], [-4.346, 0.0, 4.877], [0.0, 0.0, 4.877], [-6.519, -8.782, 5.757], [0.0, -5.018, 5.757], [-2.173, -8.782, 5.757], [-4.346, -5.018, 5.757], [-6.519, -1.255, 5.757], [-2.173, -1.255, 5.757], [-6.556, -8.884, 8.362], [0.252, -4.946, 8.48], [-2.451, -8.693, 8.35], [-4.471, -4.917, 8.504], [-6.387, -1.333, 8.476], [-2.16, -1.317, 8.418], [-2.1, -3.927, 8.8], [-0.124, -7.466, 8.999], [-4.573, -7.426, 9.303], [-4.278, 0.099, 9.271], [-8.611, -0.126, 9.189], [-6.314, -3.593, 10.083], [-0.284, -9.411, 10.772], [-5.929, -7.067, 11.754], [-8.569, -1.365, 11.793], [-4.106, -0.912, 11.971], [-1.7, -6.387, 11.949], [-7.184, -3.364, 12.669], [-4.33, -3.22, 12.753], [1.161, -9.061, 12.784], [-4.686, -8.976, 12.797], [-1.71, -8.75, 12.848], [-1.414, -3.154, 12.916], [-5.747, -5.184, 13.425], [-0.034, -5.124, 13.477], [-6.099, -10.89, 13.514], [-3.183, -10.688, 13.56], [-2.899, -5.013, 13.599], [-0.423, -10.738, 13.608], [-7.0, -2.423, 14.994], [1.319, -8.069, 15.026], [-4.448, -8.022, 15.056], [-4.14, -2.393, 15.087], [-1.643, -8.011, 15.134], [-1.232, -2.402, 15.194], [-5.894, -6.131, 15.771], [-0.082, -6.123, 15.809], [-5.51, -0.455, 15.823], [-8.394, -0.504, 15.836], [-2.631, -0.46, 15.88], [-2.991, -6.049, 15.876], [-1.448, -4.254, 16.787], [1.09, -9.869, 16.716], [-7.249, -4.214, 16.718], [-4.736, -9.868, 16.69], [-4.418, -4.211, 16.729], [-1.836, -9.85, 16.754], [-8.5, -1.402, 18.184], [-6.012, -7.026, 18.112], [-5.662, -1.38, 18.163], [-3.097, -6.952, 18.221], [-2.726, -1.352, 18.222], [-0.179, -6.997, 18.18], [-1.351, -3.279, 19.072], [1.193, -8.933, 19.017], [-7.144, -3.34, 19.093], [-4.608, -8.904, 18.98], [-4.248, -3.251, 19.038], [-1.717, -8.884, 19.042], [0.016, -5.224, 19.92], [-6.098, -10.857, 19.828], [-5.738, -5.26, 19.832], [-3.219, -10.829, 19.805], [-2.892, -5.171, 19.978], [-0.324, -10.799, 19.884], [-1.266, -2.39, 21.396], [1.289, -8.03, 21.347], [-6.95, -2.568, 21.543], [-4.445, -7.977, 21.314], [-4.116, -2.365, 21.382], [-1.744, -7.947, 21.381]]}, "structure_relaxed_in_r2scan": {"lattice_angstrom": [[-8.692, 0.0, 0.0], [2.173, -11.292, 0.0], [0.093, -4.883, 40.286]], "species": ["Pt", "Pt", "Pt", "Pt", "Pt", "Pt", "Ge", "Ge", "Ge", "Ge", "Ge", "Pt", "Ge", "Ge", "Ge", "Ge", "Ge", "Ge", "Pt", "Pt", "Pt", "Pt", "Pt", "Se", "Se", "Se", "Se", "Se", "Se", "Cd", "Cd", "Cd", "Cd", "Cd", "Cd", "Se", "Se", "Se", "Se", "Se", "Se", "Cd", "Cd", "Cd", "Cd", "Cd", "Cd", "Se", "Se", "Se", "Se", "Se", "Se", "Cd", "Cd", "Cd", "Cd", "Cd", "Cd", "Se", "Se", "Se", "Se", "Se", "Se", "Cd", "Cd", "Cd", "Cd", "Cd", "Cd", "Se", "Se", "Se", "Se", "Se", "Se", "Cd", "Cd", "Cd", "Cd", "Cd", "Cd", "Se", "Se", "Se", "Se", "Se", "Se", "Cd", "Cd", "Cd", "Cd", "Cd", "Cd", "Se", "Se", "Se", "Se", "Se", "Se", "Cd", "Cd", "Cd", "Cd", "Cd", "Cd", "Se", "Se", "Se", "Se", "Se", "Pt", "Pt", "Pt", "Pt", "Pt", "Pt", "Ge", "Ge", "Ge", "Ge", "Ge", "Ge", "Ge", "Ge", "Ge", "Ge", "Ge", "Ge", "Pt", "Pt", "Pt", "Pt", "Pt", "Pt", "Ge", "Ge", "Ge", "Ge", "Ge", "Ge", "Ge", "Ge", "Ge", "Ge", "Ge", "Ge", "Pt", "Pt", "Pt", "Pt", "Pt", "Pt", "Ge", "Ge", "Ge", "Ge", "Ge", "Ge", "Ge", "Ge", "Ge", "Ge", "Ge", "Ge"], "cartesian_positions_angstrom": [[-5.973, -1.271, -18.298], [-3.442, -6.829, -18.249], [-0.273, -1.42, -18.044], [-6.25, -6.962, -18.203], [-0.446, -6.763, -18.059], [-3.169, -1.017, -17.895], [-4.876, -4.912, -17.361], [-2.046, -4.912, -17.238], [-7.468, -4.944, -17.359], [0.873, -10.6, -17.221], [-2.431, -10.341, -17.128], [-4.953, -10.661, -16.786], [-5.696, -8.332, -16.151], [-3.983, -2.364, -15.819], [-0.078, -2.676, -15.821], [-0.283, -7.792, -15.776], [-3.511, -7.332, -15.725], [-6.537, -1.508, -15.518], [-0.314, -5.195, -15.484], [-1.908, -1.07, -15.346], [-3.572, -4.785, -15.306], [1.22, -9.553, -15.08], [-2.08, -9.168, -15.012], [-4.28, -4.998, -12.884], [-6.432, -1.216, -12.914], [-2.022, -1.223, -12.903], [0.032, -5.08, -12.977], [-6.604, -8.824, -12.753], [-2.16, -8.77, -12.557], [-6.496, -3.748, -12.1], [-2.093, -3.767, -12.016], [-4.42, -7.504, -12.009], [-8.57, 0.001, -11.872], [-4.235, -0.058, -11.942], [0.037, -7.478, -11.799], [-6.508, -3.78, -9.401], [-2.16, -3.764, -9.342], [-4.367, -7.516, -9.32], [-8.66, -0.022, -9.235], [-4.323, -0.026, -9.281], [-0.006, -7.505, -9.175], [-6.504, -8.783, -8.409], [0.019, -4.964, -8.407], [-2.213, -8.789, -8.425], [-4.345, -5.01, -8.429], [-6.485, -1.308, -8.414], [-2.156, -1.277, -8.405], [-6.519, -8.782, -5.757], [0.0, -5.018, -5.757], [-2.173, -8.782, -5.757], [-4.346, -5.018, -5.757], [-6.519, -1.255, -5.757], [-2.173, -1.255, -5.757], [-4.346, -7.528, -4.877], [-6.519, -3.764, -4.877], [0.0, -7.528, -4.877], [-2.173, -3.764, -4.877], [-4.346, 0.0, -4.877], [0.0, 0.0, -4.877], [-4.346, -7.528, -2.212], [-6.519, -3.764, -2.212], [0.0, -7.528, -2.212], [-2.173, -3.764, -2.212], [-4.346, 0.0, -2.212], [0.0, 0.0, -2.212], [-6.519, -8.782, -1.332], [0.0, -5.018, -1.332], [-2.173, -8.782, -1.332], [-4.346, -5.018, -1.332], [-6.519, -1.255, -1.332], [-2.173, -1.255, -1.332], [-6.519, -8.782, 1.332], [0.0, -5.018, 1.332], [-2.173, -8.782, 1.332], [-4.346, -5.018, 1.332], [-6.519, -1.255, 1.332], [-2.173, -1.255, 1.332], [-4.346, -7.528, 2.212], [-6.519, -3.764, 2.212], [0.0, -7.528, 2.212], [-2.173, -3.764, 2.212], [-4.346, 0.0, 2.212], [0.0, 0.0, 2.212], [-4.346, -7.528, 4.877], [-6.519, -3.764, 4.877], [0.0, -7.528, 4.877], [-2.173, -3.764, 4.877], [-4.346, 0.0, 4.877], [0.0, 0.0, 4.877], [-6.519, -8.782, 5.757], [0.0, -5.018, 5.757], [-2.173, -8.782, 5.757], [-4.346, -5.018, 5.757], [-6.519, -1.255, 5.757], [-2.173, -1.255, 5.757], [-6.584, -8.871, 8.356], [0.207, -4.968, 8.475], [-2.485, -8.681, 8.342], [-4.486, -4.894, 8.496], [-6.417, -1.307, 8.457], [-2.17, -1.306, 8.41], [-2.12, -3.904, 8.848], [-0.161, -7.479, 9.072], [-4.606, -7.402, 9.3], [-4.301, 0.108, 9.277], [-8.636, -0.101, 9.252], [-6.401, -3.58, 10.045], [-0.293, -9.458, 10.796], [-5.931, -7.103, 11.788], [-8.557, -1.369, 11.805], [-4.146, -0.94, 11.948], [-1.722, -6.398, 11.92], [-7.189, -3.367, 12.662], [-4.329, -3.225, 12.762], [1.172, -9.01, 12.786], [-4.658, -9.03, 12.774], [-1.7, -8.732, 12.853], [-1.412, -3.134, 12.932], [-5.752, -5.174, 13.429], [-0.044, -5.085, 13.494], [-6.12, -10.858, 13.533], [-3.134, -10.695, 13.561], [-2.888, -4.997, 13.621], [-0.426, -10.714, 13.61], [-7.002, -2.418, 14.991], [1.312, -8.069, 15.035], [-4.441, -8.009, 15.029], [-4.147, -2.383, 15.081], [-1.651, -8.007, 15.132], [-1.222, -2.392, 15.214], [-5.892, -6.141, 15.757], [-0.083, -6.141, 15.806], [-5.514, -0.475, 15.823], [-8.384, -0.508, 15.848], [-2.624, -0.47, 15.885], [-2.977, -6.041, 15.888], [-1.428, -4.261, 16.785], [1.094, -9.886, 16.694], [-7.24, -4.227, 16.693], [-4.72, -9.866, 16.638], [-4.406, -4.219, 16.703], [-1.836, -9.865, 16.739], [-8.465, -1.419, 18.197], [-6.003, -7.058, 18.073], [-5.676, -1.406, 18.154], [-3.084, -6.95, 18.234], [-2.705, -1.328, 18.251], [-0.195, -7.016, 18.171], [-1.343, -3.271, 19.067], [1.182, -8.935, 18.98], [-7.159, -3.389, 19.091], [-4.601, -8.904, 18.935], [-4.212, -3.219, 19.006], [-1.73, -8.901, 19.026], [-0.011, -5.242, 19.914], [-6.09, -10.836, 19.792], [-5.708, -5.25, 19.702], [-3.244, -10.832, 19.753], [-2.903, -5.144, 19.982], [-0.324, -10.762, 19.896], [-1.242, -2.356, 21.375], [1.294, -7.987, 21.278], [-6.912, -2.621, 21.535], [-4.456, -7.955, 21.259], [-4.096, -2.303, 21.349], [-1.771, -7.976, 21.375]]}}], "notes_on_the_results": {"notes": ["in cells 1 and 2 the two interfaces together are rich in the semiconductor's anions, as the search could choose among a face's endings and add atoms; a real contact with fewer to draw on could have another barrier", "at electron barriers under 0.16 eV the Fermi level is inside r²SCAN's own conduction band, whose electrons may hold the barrier up", "the search could add or remove atoms at the chemical potentials given, as if from a reservoir, and the interface energy includes what that gained; had the two crystals been their only source, with pure elements left over, the same cells would give 1.48 J/m², or less if those elements reacted in turn", "the calculated gap is 0.2 to 0.4 eV narrower than the measured one"]}, "run_times": ["structure search with the learned potential PET-MAD, 2 runs (156 to 166 atoms): 863 to 1,118 s each on 16 vCPUs (AMD EPYC).", "r²SCAN relaxation in our DFT code (156 atoms): 450 s on 16 vCPUs (Intel Xeon).", "r²SCAN single point in our DFT code (156 atoms): 431 s on 60 vCPUs (AMD EPYC).", "r²SCAN relaxation in our DFT code (166 atoms): 488 s on 60 vCPUs (Intel Xeon).", "r²SCAN single point in our DFT code (166 atoms): 195 s on 60 vCPUs (Intel Xeon)."]}